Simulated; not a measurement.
{"formula": "Ti2Ni2In", "space_group": "P4_2/mnm", "property": "Bader charges", "method": {"name": "r²SCAN, with Bader's analysis of the density", "program": "our DFT code", "known_error": "In our tests on over 100 crystals, our DFT code's and VASP's mean charges of an element differed by 0.01 e in the median, and by about 0.3 e at most, in perchlorates, where our DFT code's match a calculation with all the electrons."}, "notes": ["A Bader charge is not an oxidation state: in a salt it's usually smaller, and in an alloy it also counts how the atoms share the space.", "Our own script averages the atoms' charges, and gives any maximum of the density on a bond between two like atoms of a non-metal or metalloid to those atoms.", "Electrons between the atoms, as in an electride, count as an atom's unless the density has a maximum there."], "structure": {"cell": {"a": 6.89, "c": 6.202}, "sites": [["Ti", "4f", 0.1517, 0.1517, 0], ["Ti", "4g", 0.324, 0.676, 0], ["Ni", "8j", 0.3733, 0.3733, 0.2185], ["In", "4d", 0, 0.5, 0.25]], "relaxed_in": "r²SCAN", "starting_structure": "a calculated one from the Materials Project"}, "values": {"mean_charges_e": {"Ti": 1.36, "Ni": -1.2, "In": -0.33}, "mean_basin_volumes_Å3": {"Ti": 10.4, "Ni": 16.2, "In": 20.3}}, "ground_state": {"method": "r²SCAN", "program": "our DFT code", "energy_above_hull_meV_per_atom": 0, "magnetic_order": "none"}, "run_times": {"this_property": ["Our DFT code, r²SCAN single point with Bader charges (20 atoms, 288 k-points): 25 s on 16 vCPUs (AMD EPYC)."]}}